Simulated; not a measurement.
{"formula": "KOsH2Br8", "space_group": "P-1", "property": "orbital make-up of the electronic states", "method": {"name": "r²SCAN+rVV10, with Löwdin's projections of the states", "program": "our DFT code", "known_error": "In our tests on 61 crystals, our DFT code and VASP agreed within 0.05 eV on a centre and 1 point on a share nine times in ten, but another choice of orbitals often changes a share by 10 to 60% of itself, and typically moves a centre by 0.1 eV, or by 0.3 for an early metal's d and 0.7 for a metal's p."}, "notes": ["Our DFT code projects the states on free atoms' orbitals, made orthogonal by Löwdin's method, and our own script averages over energy, so counts and shares are approximate.", "A shell's centre is the mean energy of the middle 80% of its filled states, over all its element's atoms, and its marks are the means around their 10% and 90% points. Its count includes its share of the bonds, so a formally empty shell has one too.", "Energies are from the valence-band top, and states are counted down to −12 eV, or −17 for K 3p and Br 4p. A shell may have gaps between its marks, so its centre is a mean and needn't be a level. Weight in a distant band can pull a mark far out, and the centre too.", "The shares of the highest filled and the lowest empty state are means over any states that are degenerate with them. Those within 0.3 eV can differ, since a flatter band nearby can outweigh that state.", "The rest of the states lies in shells that aren't named, such as most elements' outer s, or in no orbital, as between the atoms. Most metals' empty p shells aren't projected on, so their neighbours' counts and shares take in part of that weight.", "These states are calculated without spin–orbit coupling, which would split Br 4p and Os 5d.", "The remaining notes are on the crystal's structure and ground state.", "Without a U, the gap in r²SCAN+rVV10 of a compound with moments on an open d shell can be several times too narrow.", "With spin–orbit coupling a gap in r²SCAN+rVV10 is usually too narrow, so it needn't be nearer the real one than the gap without.", "The magnetic orders were compared without spin–orbit coupling, which is strong on Os, and can change which is lowest.", "r²SCAN+rVV10 can choose the wrong magnetic order, or give one to a crystal that really has none."], "structure": {"cell": {"a": 6.381, "b": 6.465, "c": 8.943, "alpha": 75.04, "beta": 81.82, "gamma": 78.23}, "sites": [["K", "1a", 0, 0, 0], ["Os", "1b", 0, 0, 0.5], ["H", "2i", 0.4332, 0.7236, 0.2764], ["Br", "2i", 0.1392, 0.2274, 0.2526], ["Br", "2i", 0.0988, 0.2433, 0.6387], ["Br", "2i", 0.3573, 0.7693, 0.5259], ["Br", "2i", 0.4864, 0.6984, 0.1171]], "relaxed_in": "r²SCAN+rVV10", "starting_structure": "a calculated one from the Alexandria database"}, "values": {"filled_shells": {"K 3p": {"electrons_per_atom": 6.0, "centre_eV": -12.53, "lower_mark_eV": -12.6, "upper_mark_eV": -12.5}, "Os 5d": {"electrons_per_atom": 6.0, "centre_eV": -3.53, "lower_mark_eV": -4.6, "upper_mark_eV": -0.6}, "H 1s": {"electrons_per_atom": 0.6, "centre_eV": -5.27, "lower_mark_eV": -5.5, "upper_mark_eV": -4.5}, "Br 4p": {"electrons_per_atom": 5.3, "centre_eV": -1.93, "lower_mark_eV": -4.7, "upper_mark_eV": -0.5}}, "shares_within_0.3_eV_of_the_valence_band_top_percent": {"Br 4p": 88, "Os 5d": 11, "the rest": 1}, "shares_within_0.3_eV_of_the_conduction_band_bottom_percent": {"Os 5d": 60, "Br 4p": 38, "the rest": 2}, "shares_of_the_highest_filled_state_percent": {"Br 4p": 82, "Os 5d": 18, "the rest": 1}, "shares_of_the_lowest_empty_state_percent": {"Os 5d": 64, "Br 4p": 34, "the rest": 2}}, "ground_state": {"method": "r²SCAN+rVV10", "program": "our DFT code", "energy_above_hull_meV_per_atom": 21, "magnetic_order": "antiferromagnetic"}, "notes_on_the_results": {"notes": ["The highest energy at which K 3p holds most of the states is −12.44 eV, and the next band begins 6.80 eV above that."]}, "run_times": {"this_property": ["Our DFT code, r²SCAN+rVV10 single point with density of states (24 atoms, 48 k-points, 336-point k-mesh for the density of states, spin-polarised): 2.9 min on 16 vCPUs (Intel Xeon)."]}}